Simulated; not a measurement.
{"formula": "Ba2BePuS5", "space_group": "Cmc2_1", "property": "magnetic ordering temperature, exchange couplings and magnons", "method": {"name": "r²SCAN+rVV10 fit to collinear orders' energies, with a classical Monte Carlo", "program": "The DFT code and UppASD 6.0.2", "known_error": "Our tests had too few crystals with such spins to give its error."}, "notes": ["These values belong to the calculated collinear order, which may well not be the real one, and another order would have others.", "The couplings are from the energies of collinear orders, with the relaxed crystal held. 10 runs were made, in cells of up to 36 atoms. The k-meshes have 24 to 81 points.", "The Curie–Weiss temperature is much rougher than an ordering temperature, and can have the wrong sign where couplings compete.", "With the same couplings, quantum spins S would have mean-field and Curie–Weiss temperatures (S + 1)/S times as large as these classical ones.", "The remaining notes are on the crystal's structure and ground state.", "A partly filled 5f shell has several states in r²SCAN, and a calculation can end in one that is up to 0.1 eV per atom above the lowest, with another gap and another ranking of the magnetic orders.", "r²SCAN puts the filled 5f levels of plutonium too high and the empty ones too low, so the real gap may be much wider than r²SCAN's.", "With spin–orbit coupling a gap in r²SCAN+rVV10 is usually too narrow, so it needn't be nearer the real one than the gap without.", "r²SCAN+rVV10 can choose the wrong magnetic order, or give one to a crystal that really has none."], "caution": "Some of these results are doubtful; see the notes after them.", "values": {"curie_temperature_K": null}, "structure": {"cell": {"a": 4.079, "b": 17.334, "c": 12.863}, "sites": [["Ba", "4a", 0, 0.1151, 0], ["Ba", "4a", 0, 0.1237, 0.3542], ["Be", "4a", 0, 0.4408, 0.2754], ["Pu", "4a", 0, 0.1906, 0.6647], ["S", "4a", 0, 0.0383, 0.6893], ["S", "4a", 0, 0.3024, 0.0266], ["S", "4a", 0, 0.318, 0.3072], ["S", "4a", 0, 0.3406, 0.6755], ["S", "4a", 0, 0.4998, 0.4109]], "relaxed_in": "r²SCAN+rVV10", "starting_structure": "a calculated one from the Alexandria database"}, "ground_state": {"method": "r²SCAN+rVV10", "program": "dft", "energy_above_hull_meV_per_atom": 45, "magnetic_order": "ferromagnetic", "kind_of_order_is_decided_in_this_method": false}, "notes_on_the_results": {"notes": ["Because of the f moments of Pu, none of the figures below is given as a value.", "They are fitted to E = −Σ J e·e over pairs of unit vectors, so a positive J favours parallel spins. There are 3 couplings, out to 8.9 Å, which take in those of longer bonds. Of the couplings, 2 are too small to tell from none, and taken as none. The fit has no separate term for one bond within that reach, at 8.16 Å, so its coupling is either missing or taken in by others. The model lacks a coupling between spins two steps apart along a row of neighbours, at 8.2 Å, which no order in a merely doubled cell can show. The fit misses the energies by 0.07 meV per spin, where those energies span 3.4 meV per spin. So large a misfit could hide weak couplings that matter, so the results are rough. The spins are Pu 4.0 μB, by the orders' net moments. Spin–orbit coupling is left out, and the functional describes the f moments of Pu badly, so what follows may be far from the truth.", "The chief couplings in meV, each with the first atom's number of such neighbours: Pu–Pu +1.66 (2 at 4.08 Å).", "All of one atom's couplings add up to: Pu +3.32 meV.", "In the model this order is stable against every small turn, so no spiral, canting or other order lies lower. But the coupling that the model lacks, two steps along a row, can turn such an order into a spiral, and usually lowers the ordering temperature. So a spiral isn't ruled out for the crystal.", "In a classical Monte Carlo (UppASD) it orders at 0.28 K, against 13 K in mean field. Its couplings of over a twentieth of the strongest join the spins only into chains. The Monte Carlo's figure then rests on what little holds the order together, and on the shape of the sample that was simulated, so it isn't given as a value. Whether and where the real crystal orders would also depend on quantum fluctuations and on the anisotropy, which is left out. The Curie–Weiss temperature is +13 K for these classical spins.", "Magnons, by UppASD's linear spin-wave theory without anisotropy: their band is 3.3 meV wide, and some spins twist almost freely, at least in one direction, so no stiffness is given for the long waves.", "The remaining notes are on the crystal's structure and ground state.", "The ground state's moments on plutonium are the spins alone, without the orbital moments that spin–orbit coupling brings. The real moments on plutonium, and their order, may be quite different, or they may vanish.", "The magnetic order is undecided, since the lowest states are too close to rank with confidence.", "The gap depends on the order: in r²SCAN+rVV10 and on the same k-points, another state, with opposed spins and no net moment, has a gap that is 0.07 eV wider."]}, "run_times": {"this_property": ["r²SCAN+rVV10 single point, 10 runs (spin-polarised): from 78 s (18 atoms, 81 k-points) to 14 min (36 atoms, 24 k-points) on 16 vCPUs (Intel Xeon), summing to 44 min.", "UppASD, classical Heisenberg Monte Carlo temperature scan with the model's ground state and spin waves (2 spins and 2 couplings per cell, supercells of some thousands of spins): 30 s on 16 vCPUs (AMD EPYC).", "Together these used 12 vCPU-hours."]}}